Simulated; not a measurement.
{"formula": "CsBaPuCl6", "space_group": "P-31c", "property": "relaxed structure and formation energy", "method": {"name": "r²SCAN+U (U = 1 eV on Pu)", "program": "dft", "known_error": "On 18 oxides and halides of Np and Pu in our tests, each left out of the fit of its elements' energies, it missed measured formation enthalpies by 0.04 eV per atom on average, but, partly against estimated enthalpies, it put some halides 0.05 to 0.27 too low."}, "notes": ["A learned potential took the relaxation's first steps, and DFT finished it. No distortion of lower symmetry was looked for, except any that an order of spins or orbitals brings, so the crystal may be unstable against one.", "The values with spin–orbit coupling rest on a further run, with no atom moved and the spins started along c. All the others leave it out.", "The hull is built from a list of measured and predicted phases of these elements, in the same method. Most of those were relaxed by a learned potential and then loosely by DFT, which in a few left the potential's cell as it was.", "The energies of the metals with a U, and of O₂, F₂ and Cl₂, each have a shift that is fitted to measured formation enthalpies.", "The density takes Pu's mass number as 244.", "The formation energy is relative to bcc Cs, bcc Ba, Pu's fitted energy and Cl₂'s fitted energy.", "Our list of phases has no other structure of this formula, so none was compared.", "The moments on plutonium are the spins alone, without the orbital moment, which opposes the spin and is usually as large or larger. The real moments on plutonium, and their order, may be quite different, or they may vanish. With five 5f electrons plutonium's real moment is about 1 μB at most, and with six it is zero, so a larger spin here doesn't mean a larger real moment.", "Plutonium has no stable isotope, so this crystal is radioactive.", "The formation energy isn't corrected for spin–orbit coupling.", "In our tests on NpO₂ and PuO₂, the gap in r²SCAN+U was 0.9 to 1.4 eV too narrow (against the measured gaps in McCleskey et al., J. Appl. Phys. 113, 013515, 2013).", "With spin–orbit coupling a gap in r²SCAN+U is usually too narrow, so it needn't be nearer the real one than the gap without.", "r²SCAN+U can choose the wrong magnetic order, or give one to a crystal that really has none."], "caution": "Some of these results are doubtful; see the notes after them.", "structure": {"cell": {"a": 7.81, "c": 13.958}, "sites": [["Cs", "2b", 0, 0, 0], ["Ba", "2c", "1/3", "2/3", 0.25], ["Pu", "2d", "2/3", "1/3", 0.25], ["Cl", "12i", 0.0316, 0.3881, 0.6401]], "relaxed_in": "r²SCAN+U (U = 1 eV on Pu)", "before_relaxation": {"source": "a calculated one from the Alexandria database", "space_group": "P-31c", "cell": {"a": 7.84, "c": 14.276}, "sites": [["Cs", "2b", 0, 0, 0], ["Ba", "2c", "1/3", "2/3", 0.25], ["Pu", "2d", "2/3", "1/3", 0.25], ["Cl", "12i", 0.0338, 0.3881, 0.6429]]}}, "values": {"formation_energy_eV_per_atom": -2.544, "energy_above_hull_meV_per_atom": 52, "band_gap_eV": 2.05, "gap_is_direct": true, "least_direct_gap_eV": 2.05, "density_g_per_cm3": 3.27, "volume_Å3_per_atom": 40.97, "magnetic_order": "ferromagnetic", "kind_of_order_is_decided_in_this_method": false, "net_moment_μB_per_formula_unit": 5.0, "band_gap_with_spin_orbit_eV": 1.9, "dimensions_of_bonding": 3, "is_polar": false, "nearest_neighbours_Å": {"Pu–Cl": 2.74, "Ba–Cl": 3.07, "Cs–Cl": 3.51}, "neighbours": {"Cs": "6 Cl at 3.51 Å [CsCl₆ octahedron]", "Ba": "6 Cl at 3.07 Å [BaCl₆ octahedron, angles 73 to 97°]", "Pu": "6 Cl at 2.74 Å [PuCl₆ octahedron, angles 84 to 93°]", "Cl": "1 Pu at 2.74 Å, 1 Ba at 3.07 Å and 1 Cs at 3.51 Å"}, "lowest_mixture_of_other_formulas": [{"formula": "Cs3PuCl6", "space_group": "C2/c", "share_of_atoms": 0.37, "formation_energy_eV_per_atom": -2.399, "structure_is_by_analogy": true}, {"formula": "BaCl2", "space_group": "Fm-3m", "share_of_atoms": 0.333, "formation_energy_eV_per_atom": -2.935, "structure_is_from": "the Materials Project"}, {"formula": "PuCl3", "space_group": "P6_3/m", "share_of_atoms": 0.296, "formation_energy_eV_per_atom": -2.461, "structure_is_from": "the Materials Project"}], "energy_above_that_mixture_meV_per_atom": 52}, "notes_on_the_results": {"notes": ["Through its 6 Cl, Ba shares edges with 3 Pu. Through its 6 Cl, Pu shares edges with 3 Ba. That count leaves out Cs.", "The BaCl₂ in the mixture lies 4 meV per atom below its usual form, which is in space group Pnma (COD 1528836).", "The magnetic order is undecided, since the lowest states are too close to rank with confidence. The spins lie 7.8 Å or more apart and hardly couple, so they would be paramagnetic at all but the lowest temperatures.", "An order of the f orbitals strains the crystal by up to 0.4% and shifts atoms by up to 0.04 Å, which is averaged out in the structure that is given.", "Occupations of the f shells' natural orbitals, out of 1 for each spin, with U = 1 eV on Pu: Pu, majority 1.00, 0.99 × 4, 0.07, 0.06 and minority 0.04 × 2, 0.03, 0.02, 0.01 × 2, 0.00. These 5f orbitals are found without spin–orbit coupling, which would mix them, so the real states are combinations of them.", "The electrons with a U may settle in several states, and this is the lowest that a search found in this cell. The orbitals with a U have less symmetry than the starting structure, and the atoms were free to follow.", "The band gap is direct, at M. Both edges of the gap belong to the majority spin. The valence bands are as high at L, to within 0.01 eV."]}, "run_times": {"relaxation_and_ground_state": ["The learned potential PET-OMat, first guess at the structure, which DFT may not use (18 atoms): 10 s on 4 vCPUs (AMD EPYC).", "r²SCAN+U single point, 15 runs (18 atoms, spin-polarised): from 30 s (8 k-points, light settings) to 18 min (18 k-points) on 4 vCPUs (Intel Xeon), summing to 69 min.", "r²SCAN+U single point, 7 runs (36 atoms, spin-polarised, light settings): from 23 s to 52 s (both of those: 6 k-points) on 16 vCPUs (Intel Xeon), summing to 3.6 min.", "r²SCAN+U search for the lowest filling of the orbitals, 3 runs (18 atoms, 4 k-points, spin-polarised, light settings): 32 s to 8.2 min each on 4 vCPUs (Intel Xeon), summing to 15 min.", "r²SCAN+U relaxation, 5 runs (18 atoms, spin-polarised): from 2.8 min (60 k-points, 2 steps) to 13 min (18 k-points, 13 steps) on 16 vCPUs (Intel Xeon), summing to 28 min.", "r²SCAN+U single point with band energies, 3 runs (18 atoms, spin-polarised): from 38 s (8 k-points, bands at 12 k-points) to 3.4 min (60 k-points, bands at 43 k-points) on 16 vCPUs (Intel Xeon), summing to 6.4 min.", "r²SCAN+U+SOC single point with band energies (18 atoms, 8 k-points, bands at 12 k-points): 3.6 min on 16 vCPUs (Intel Xeon).", "r²SCAN+U+SOC single point with band energies (18 atoms, 8 k-points, with a search for the band edges over many further k-points): 25 min on 32 vCPUs (Intel Xeon).", "Together these used 30 vCPU-hours."]}}